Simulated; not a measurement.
{"material": "amorphous C₅₆B₃₅H₉ at 2.450 g/cm³", "nominal_atomic_percent": {"B": 35.0, "C": 56.0, "H": 9.0}, "how_its_cells_were_made": "Learned potentials (NEPs) cooled 6 melts of about 107 atoms (starting temperature 3300 to 4000 K) at 8.6 to 34 K/ps, at the stated density. Of several coolings of each, the amorphous one of lowest energy was annealed by the learned potential PET-MAD. The amorphous ones were 5 from NEP89. VASP, in r²SCAN+rVV10 without spin, then relaxed each glass's atoms at 0 K. Springs hindered gas molecules from forming while it was hot. The density is an input. So fast a quench leaves far more dangling bonds than a real film has, and the composition may really crystallise or unmix.", "remarks": ["Some of these results are doubtful; see the notes after them."], "cell": "Number 2 of 5. One cell's values scatter about the glass's.", "atoms_in_the_cell": {"B": 37, "C": 59, "H": 9}, "structure": {"method": "A learned potential's quench, last relaxed in r²SCAN+rVV10 by our DFT code.", "cubic_cell_side_angstrom": 9.116, "positions_angstrom": {"B": [[2.53, 7.4, 8.91], [5.8, 5.6, 0.01], [5.74, 3.58, 4.45], [7.84, 4.34, 3.28], [6.02, 8.16, 8.05], [5.1, 0.2, 3.61], [1.57, 6.91, 6.92], [4.09, 0.34, 1.08], [3.53, 5.37, 0.82], [8.18, 6.47, 7.29], [0.36, 5.93, 5.0], [1.28, 5.13, 7.44], [3.65, 4.71, 6.31], [3.85, 2.53, 2.14], [2.12, 4.31, 1.93], [8.87, 2.23, 3.13], [4.97, 6.41, 3.43], [6.32, 2.95, 2.28], [7.68, 3.39, 8.33], [2.27, 0.33, 0.94], [5.37, 6.43, 7.65], [4.51, 0.3, 6.32], [4.34, 2.98, 8.02], [7.02, 0.18, 5.53], [4.26, 6.69, 5.41], [3.35, 0.74, 3.77], [6.71, 7.1, 6.74], [6.63, 1.46, 7.38], [6.83, 5.39, 7.54], [8.04, 6.44, 8.96], [0.04, 2.1, 0.5], [7.74, 7.94, 7.93], [2.86, 1.82, 8.18], [1.71, 8.38, 2.57], [0.33, 6.31, 1.99], [7.51, 0.77, 3.27], [1.57, 3.34, 5.93]], "C": [[6.78, 2.17, 8.83], [1.7, 5.68, 2.69], [5.07, 3.21, 1.32], [4.02, 6.18, 6.86], [6.87, 6.07, 2.02], [5.59, 7.31, 0.23], [2.87, 6.91, 7.49], [5.22, 0.39, 7.61], [6.4, 0.98, 4.39], [4.93, 3.07, 6.56], [2.85, 3.42, 8.33], [0.93, 4.81, 8.97], [7.01, 7.84, 5.4], [8.85, 1.74, 5.89], [0.88, 0.13, 7.89], [3.28, 6.9, 1.09], [0.37, 6.13, 6.53], [8.98, 3.61, 0.05], [3.39, 7.76, 4.78], [2.37, 2.98, 2.65], [2.37, 4.4, 0.36], [8.13, 5.7, 2.66], [3.64, 7.23, 3.41], [8.2, 2.45, 4.82], [4.88, 7.87, 2.83], [4.01, 0.04, 4.97], [4.55, 3.81, 5.45], [4.55, 7.84, 1.25], [6.27, 4.19, 3.22], [0.8, 8.86, 1.27], [1.1, 1.29, 1.26], [7.2, 3.92, 6.97], [6.66, 2.42, 4.95], [7.51, 1.93, 2.19], [1.63, 1.23, 7.38], [8.23, 8.48, 3.22], [4.38, 1.21, 8.68], [2.35, 4.11, 7.01], [1.57, 5.33, 4.18], [0.98, 4.05, 4.65], [8.84, 3.58, 4.16], [1.27, 1.8, 2.69], [8.03, 0.79, 6.57], [4.22, 1.1, 2.48], [7.69, 1.49, 0.72], [8.16, 6.17, 4.18], [5.31, 2.46, 0.02], [7.78, 7.57, 4.25], [2.54, 7.01, 2.45], [4.96, 4.77, 1.17], [6.84, 6.69, 0.8], [5.66, 5.35, 2.5], [1.06, 1.97, 6.31], [0.09, 7.98, 2.26], [0.19, 5.88, 0.5], [8.68, 9.04, 7.51], [1.44, 8.48, 9.03], [1.83, 0.59, 3.5], [6.34, 2.68, 6.44]], "H": [[8.02, 4.1, 6.29], [1.32, 0.46, 4.46], [2.58, 3.17, 3.73], [2.35, 7.72, 5.1], [5.37, 6.39, 4.77], [8.53, 3.81, 1.04], [7.65, 0.4, 0.66], [7.38, 5.65, 4.76], [2.53, 5.44, 4.68]]}}, "density": {"method": "It's an input.", "g_per_cm3": 2.45}, "pressure": {"method": "The static pressure at that density, in r²SCAN+rVV10 by our DFT code.", "known_error": "It was within 1.5 GPa of VASP's in 19 films. It depends on the quench, and isn't a prediction of a deposited film's stress.", "gpa": 4.4}, "thermal_conductivity": {"method": "Calculated by the harmonic theory of Allen and Feldman, in r²SCAN+rVV10 without spin, by our plane-wave PAW DFT code. That relaxed the cell's atoms again at its volume, to 0.003 eV/Å, and found its force constants by perturbation theory, at 500 eV and the k-point (¼, ¼, ¼). They were interpolated to 4×4×4 wavevectors, with the long-ranged forces of the Born charges. A mode's diffusivity sums its couplings to the others by the heat flux, and we gave that sum's delta function a Gaussian's standard deviation of 2.5 meV, which is four spacings of the lower half of the modes. The modes have Bose–Einstein statistics, and the structure is frozen at every temperature. Anharmonicity, the long free paths of sound waves, any electrons' heat and a film's interfaces are left out.", "known_error": "It failed its check, and can read far too low. For 17 films of silicon nitride, silicon and carbon at room temperature, it gave a median 0.7 of the measured value, and 0.4 to 1.0 for eight in ten. It told them apart no better than one constant does. Hydrogenated silicon came out at a third of the measured value, and a bulk diamond-like carbon at under a tenth. Three carbon films read 0.8 to 1.5 at room temperature, and 0.4 to 0.9 at 100 K.", "cautions": ["Some of these results are doubtful; see the notes after them."], "at_300_k_w_per_m_k": 1.68, "along_x_y_and_z_at_300_k_w_per_m_k": [1.69, 1.63, 1.73], "by_temperature_w_per_m_k": {"100 K": 0.424, "150 K": 0.783, "200 K": 1.13, "250 K": 1.43, "300 K": 1.68, "400 K": 2.04, "500 K": 2.27, "600 K": 2.42}, "notes_on_the_results": {"cautions": ["In this cell, halving or doubling the Gaussian changes the value at 100 K by 28%."]}}, "dielectric_response": {"method": "Perturbation theory in r²SCAN+rVV10 by our DFT code, on a shifted 2×2×2 mesh, with the ions' part from the harmonic modes at Γ. One soft mode can dominate that part in a cell.", "known_error": "These weren't checked against measurements, and defect levels in a quenched cell's gap can inflate them. In 16 cells the electronic constant was a median 7% above that of a method in VASP, and the static one 11%. In this cell, the program warned that the k-points may be too few for this response.", "electronic_dielectric_constant": 14.7, "static_dielectric_constant": 18.9, "mean_born_charges_e": {"B": 1.09, "C": -0.68, "H": -0.05}}, "notes_on_the_results": {"remarks": ["1 of the 6 melts ended with crystallites or stacked layers, and is left out."]}, "run_times": ["r²SCAN+rVV10 relaxation, perturbation theory with a field and Allen–Feldman sums in our DFT code (105 atoms): 371 s on 16 vCPUs (AMD EPYC)."]}